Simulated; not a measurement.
{"formula": "Pb6Sb6S17", "space_group": "P2_12_12", "property": "spin–orbit splittings at the band edges", "method": {"name": "r²SCAN with spin–orbit coupling", "program": "dft", "known_error": "In our tests on 11 semiconductors with no atom heavier than tellurium, r²SCAN's split-off energies were typically 5% under the measured ones (in Carrier and Wei, arXiv:cond-mat/0403409), while its gaps are usually too narrow, and its spin splittings have had only one test against measurement (Sakano et al., arXiv:1205.3005)."}, "notes": ["The bands, and so the gap, were made self-consistent with spin–orbit coupling, with no atom moved."], "caution": "The crystal's structure or ground state is in some doubt; see the notes after the results.", "values": {"r²SCAN_gap_without_the_coupling_eV": 1.17, "r²SCAN_gap_with_the_coupling_eV": 1.08, "valence_top_at": "Γ", "conduction_bottom_at": "Γ", "valence_spin_splitting_meV": 0, "valence_spin_splitting_coefficient_α_eV_Å": 0.05, "conduction_spin_splitting_meV": 0, "conduction_spin_splitting_coefficient_α_eV_Å": "under 0.05"}, "structure": {"cell": {"a": 15.634, "b": 23.186, "c": 4.06}, "sites": [["Pb", "4c", 0.0763, 0.1275, -0.0108], ["Pb", "4c", 0.1939, 0.2925, -0.0041], ["Pb", "4c", 0.1969, 0.9628, 0.9911], ["Sb", "4c", 0.0435, 0.7374, 0.4382], ["Sb", "4c", 0.074, 0.4265, 0.4392], ["Sb", "4c", 0.1745, 0.5989, 0.4896], ["S", "2a", 0, 0, 0.7704], ["S", "4c", 0.0309, 0.3447, 1.0289], ["S", "4c", 0.0426, 0.93, 0.4949], ["S", "4c", 0.1015, 0.2211, 0.4962], ["S", "4c", 0.0867, 0.8064, 0.0094], ["S", "4c", 0.1264, 0.4999, 1.0274], ["S", "4c", 0.1874, 0.0523, 0.4834], ["S", "4c", 0.2168, 0.3833, 0.5068], ["S", "4c", 0.2183, 0.6625, 0.016]], "relaxed_in": "r²SCAN", "starting_structure": "a measured one from the Crystallography Open Database"}, "ground_state": {"method": "r²SCAN", "program": "dft", "energy_above_hull_meV_per_atom": 10, "magnetic_order": "none"}, "notes_on_the_results": {"notes": ["Without the coupling, neither edge is a threefold level that lies clear of the other bands, so no split-off energy is given.", "Spins at the valence edge: the band's two branches lie within 1 meV of each other. Near Γ they part by 2αk, with a linear coefficient α of 0.05 eV Å along [0 0 1] and next to nothing across it. The spins keep mostly to one axis, along [0 0 1]. Their component along it makes up 100% of their squared length, with each direction of k weighted by its splitting squared. Rashba's pattern makes up 0% of the spins' squared length, with the same weights.", "Spins at the conduction edge: the band's two branches lie within 1 meV of each other. Near Γ they have no splitting that is linear in k, or one with a coefficient under 0.05 eV Å. The fit gives about 0.049, which is too small to be resolved here.", "The remaining notes are on the crystal's structure and ground state.", "Without spin–orbit coupling, a narrow gap in r²SCAN of a compound of Sb, Te, Hg or Tl can be too wide as well as too narrow."]}, "run_times": {"this_property": ["r²SCAN+SOC single point with band energies (58 atoms, 8 k-points, with a search for the band edges over many further k-points): 28 min on 16 vCPUs (Intel Xeon)."]}}